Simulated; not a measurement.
{"formula": "KInBr3", "space_group": "P-3", "property": "point defect", "of": {"defect": "Br vacancy", "site": ["Br", "6g", 0.086, 0.3898, 0.1243]}, "method": {"name": "HSE06 supercell at one k-point, with the atoms held where r²SCAN+rVV10 left them after a search in PBEsol, and corrected for its size", "program": "VASP 6.6.1, with our DFT code for the band gap and the permittivities, and pydefect 0.10.1 for the correction", "known_error": "Seven anion vacancies' levels were 0.5 eV from measured ones on average."}, "notes": ["Only the nearest neighbours are listed, so longer bonds may be left out.", "The remaining notes are on the crystal's structure and ground state.", "The gap of a halide in r²SCAN+rVV10 is typically 25 to 35% too narrow, by our tests."], "caution": "Some of these results are doubtful; see the notes after them.", "structure": {"cell": {"a": 8.469, "c": 10.733}, "sites": [["K", "2c", 0, 0, 0.2379], ["K", "2d", "1/3", "2/3", 0.3714], ["In", "2d", "1/3", "2/3", 0.7428], ["In", "2d", "1/3", "2/3", 0.997], ["Br", "6g", 0.086, 0.3898, 0.1243], ["Br", "6g", 0.0956, 0.3811, 0.6193]], "relaxed_in": "r²SCAN+rVV10", "starting_structure": "a calculated one from the Materials Project"}, "values": {"host_band_gap_eV": 3.32, "stable_charges": [1, -1], "transition_levels": [{"charges": "+1/-1", "above_valence_band_eV": 2.46, "below_conduction_band_eV": 0.86}]}, "ground_state": {"method": "r²SCAN+rVV10", "program": "our DFT code", "energy_above_hull_meV_per_atom": 0, "magnetic_order": "none"}, "notes_on_the_results": {"notes": ["Charges from +3 to −1 were calculated, in a supercell of 60 atoms whose images lie 13.7 Å apart. There, at one mean-value k-point, away from Γ, VASP relaxed nine defect structures with PBEsol, and then, with r²SCAN+rVV10, the best at each charge that the defect held. A relaxation stops, often at its first step in the second functional, once it is predicted to gain under 4 meV more in the first or 8 meV in the second, and that gain is counted. One that runs out of steps may have up to 50 meV left. The size correction (after Kumagai and Oba) uses a static permittivity of 6.9 to 7.7 by axis. Of two sites it is on the one that is lowest at a charge of +1, by 0.04 eV in PBEsol. Its other charges were started only there, and on another site its levels may differ.", "VASP then ran HSE06 on three of the defect's structures and on the perfect cell, with the atoms held. Those are the states that were stable in r²SCAN or might become so, and the hybrid hasn't tested any other charge. The valence-band top is the perfect cell's highest level, moved by r²SCAN's step from its k-point to the true top, and the gap of 3.3 eV is HSE06's by our DFT code.", "As the Fermi level rises through the gap, the defect's charge goes from +1 to −1. (+1/−1) lies 2.46 eV above the valence-band top and 0.86 eV below the conduction-band bottom. It takes more than one electron at once (negative U), and there the charge 0 lies 0.19 eV higher.", "Counting from the valence-band top, the study from r²SCAN+rVV10's energies, in the same gap, has (+1/−1) at 2.34 eV.", "At a charge of +1, one In atom nearby moves 1.0 Å away from the site, and then has 3 Br at 2.56 to 2.69 Å and 1 In at 2.72 Å. At a charge of −1, one In atom nearby moves 1.0 Å towards the site, and then has 4 Br at 2.96 to 3.56 Å and 1 In at 3.03 Å.", "HSE06 often makes so wide a gap too narrow, by a few tenths of an eV or, in the widest, by over 2 eV, so levels may lie further from one edge or both than is given, and one just inside the true gap may be missed."]}, "run_times": {"this_property": ["Our DFT code, r²SCAN single point (20 atoms, 18 k-points): 10 s on 4 vCPUs (AMD EPYC).", "Our DFT code, r²SCAN single point (20 atoms, 72 k-points): 9 s on 16 vCPUs (AMD EPYC).", "Our DFT code, r²SCAN single point with band energies, 2 runs (20 atoms, 18 k-points): 9 s (bands at 14 k-points) and 15 s (bands at 37 k-points) on 16 vCPUs (AMD EPYC).", "Our DFT code, r²SCAN single point with band energies (20 atoms, 18 k-points, bands at 7 k-points): 14 s on 4 vCPUs (AMD EPYC).", "Our DFT code, HSE06 single point (20 atoms, 18 k-points): 53 s on 32 vCPUs (AMD EPYC).", "Our DFT code, r²SCAN single point with band energies (20 atoms, 36 k-points, bands at 4 k-points): 13 s on 4 vCPUs (AMD EPYC).", "Our DFT code, r²SCAN DFPT Γ-point phonons, permittivity and Born charges with their ground state (20 atoms, 24 k-points, further k-points of its own for the field's response): 55 s on 16 vCPUs (AMD EPYC).", "pydefect, finite-size charge corrections, 10 runs: 2 to 4 s each on 4 vCPUs, summing to 25 s.", "Its runs, timed or not, include those on the perfect crystal, and the semilocal search for the defect's structures."]}}